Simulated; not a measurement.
{"formula": "RbMnSb", "space_group": "P4/nmm", "property": "band gap and magnetic moments under pressure", "method": {"name": "r²SCAN+rVV10, from cells of slightly less and more volume with the shape and atoms relaxed, at 0 K", "program": "dft", "known_error": "In our tests of r²SCAN on nine mostly stiff crystals without moments, the gap's dE/d ln V was on average 1.0 eV from the measured one and its dE/dP 7 meV per GPa, though a soft crystal's error per GPa can be many times that, and those tests say nothing of a magnet's slopes."}, "notes": ["The slopes leave out spin–orbit coupling, which can change them.", "The remaining notes are on the crystal's structure and ground state.", "Without a U, the gap in r²SCAN+rVV10 of a compound with moments on an open d shell can be several times too narrow.", "With spin–orbit coupling a gap in r²SCAN+rVV10 is usually too narrow, so it needn't be nearer the real one than the gap without.", "r²SCAN+rVV10 can choose the wrong magnetic order, or give one to a crystal that really has none."], "caution": "Some of these results are doubtful; see the notes after them.", "structure": {"origin_choice": 2, "cell": {"a": 4.694, "c": 8.447}, "sites": [["Rb", "2c", 0.25, 0.25, 0.3524], ["Mn", "2a", 0.75, 0.25, 0], ["Sb", "2c", 0.25, 0.25, 0.8187]], "relaxed_in": "r²SCAN+rVV10", "starting_structure": "a measured one from the Crystallography Open Database"}, "values": {"gap_slope_with_pressure_meV_per_GPa": null, "gap_slope_with_log_volume_eV": null, "least_direct_gap_slope_with_log_volume_eV": null, "log_moment_slope_with_log_volume": 0.15, "hydrostatic_bulk_modulus_GPa": 25.1}, "ground_state": {"method": "r²SCAN+rVV10", "program": "dft", "energy_above_hull_meV_per_atom": 0, "band_gap_eV": 1.28, "band_gap_with_spin_orbit_eV": 1.18, "magnetic_order": "antiferromagnetic"}, "notes_on_the_results": {"notes": ["With 2% less and more volume (steps of 0.02 in ln V), and the shape and atoms relaxed, in the same magnetic order, the pressure changes by +0.53 and −0.47 GPa, which is a bulk modulus of 25.1 GPa. Each 1% of volume changes a by 0.27% and c by 0.45%.", "The r²SCAN+rVV10 gap changes by −13 meV when squeezed and by −23 meV when stretched. Those make no single slope. The squeezed side alone gives a dE/d ln V of 0.67 eV and the stretched side −1.15, and neither counts as a result.", "The least direct gap changes by −9 meV when squeezed and by −23 meV when stretched. Those make no single slope. The squeezed side alone gives a dE/d ln V of 0.44 eV and the stretched side −1.15, and neither counts as a result.", "The integral of the spin density's size, which is 1.57 μB per atom, changes by −0.30% when squeezed and by +0.29% when stretched, so d ln m/d ln V is 0.15."]}, "run_times": {"this_property": ["r²SCAN+rVV10 relaxation in a fixed cell, 7 runs (12 atoms, 128 k-points, spin-polarised): from 13 s (1 step) to 24 s (4 steps) on 16 vCPUs (AMD EPYC), summing to 2.1 min.", "r²SCAN+rVV10 single point with band energies, 3 runs (12 atoms, 128 k-points, bands at 26 k-points, spin-polarised): 15 to 18 s each on 16 vCPUs (AMD EPYC), summing to 48 s.", "Together these used 46 vCPU-minutes."]}}